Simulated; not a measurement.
{"formula": "La2Rh4Ge3Bi", "space_group": "P-4m2", "property": "plasma frequency and Fermi velocity", "method": {"name": "r²SCAN", "program": "The DFT code and BoltzTraP2 26.3.1", "known_error": "In our tests on 28 metals, its plasma frequencies missed the measured ones by 13% in the median and were mostly too high, most of all in the magnets Fe and FeSn, at 1.7 and 2.6 times the measured."}, "notes": ["BoltzTraP2 interpolated the bands from 660 irreducible k-points. The sums over the Fermi surface are at 300 K, without spin–orbit coupling. The plasma frequency is Drude's, unscreened. All electrons are taken to have one mean free path λ, which isn't calculated. Correlations that make electrons heavier are left out."], "structure": {"cell": {"a": 4.336, "c": 10.515}, "sites": [["La", "2g", 0, 0.5, 0.2434], ["Rh", "1a", 0, 0, 0], ["Rh", "1b", 0.5, 0.5, 0], ["Rh", "2g", 0, 0.5, 0.6487], ["Ge", "1c", 0.5, 0.5, 0.5], ["Ge", "2g", 0, 0.5, 0.8802], ["Bi", "1d", 0, 0, 0.5]], "relaxed_in": "r²SCAN", "starting_structure": "a calculated one from the Alexandria database"}, "values": {"plasma_frequency_eV": 3.88, "rms_fermi_velocity_1e5_m_per_s": 4.91, "resistivity_times_mean_free_path_1e-16_ohm_m2": 16.5, "lowest_plasma_frequency_eV": 2.25, "highest_plasma_frequency_eV": 4.47, "resistivity_times_mean_free_path_along_best_axis_1e-16_ohm_m2": 12.4, "resistivity_times_mean_free_path_along_worst_axis_1e-16_ohm_m2": 47.4}, "ground_state": {"method": "r²SCAN", "program": "dft", "energy_above_hull_meV_per_atom": 113, "magnetic_order": "none"}, "notes_on_the_results": {"notes": ["The plasma frequency is 4.47 eV in the ab plane and 2.25 along c, with a root mean square of 3.88. On their own k-mesh, these sums have 0.47 states per eV and atom at the Fermi level.", "The resistivity times λ is 12.4 × 10⁻¹⁶ Ω m² in the ab plane and 47.4 along c, with a harmonic mean of 16.5."]}, "run_times": {"this_property": ["r²SCAN single point with band energies (10 atoms, 256 k-points, bands at 50 k-points): 43 s on 4 vCPUs (Intel Xeon).", "r²SCAN single point with band energies, 6 runs (10 atoms, 256 k-points): from 20 s (bands at 115 k-points) to 79 s (bands at 660 k-points) on 16 vCPUs, summing to 3.9 min.", "BoltzTraP2, band interpolation and Boltzmann transport, 4 runs (10 atoms, 7 bands): from 3 s (115 irreducible k-points) to 5 s (660 irreducible k-points) on 4 vCPUs (AMD EPYC), summing to 15 s.", "Together these used 67 vCPU-minutes."]}}